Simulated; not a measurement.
{"formula": "Zr2PdZn2", "space_group": "P4/mbm", "property": "plasma frequency and Fermi velocity", "method": {"name": "r²SCAN", "program": "The DFT code and BoltzTraP2 26.3.1", "known_error": "In our tests on 28 metals, its plasma frequencies missed the measured ones by 13% in the median and were mostly too high, most of all in the magnets Fe and FeSn, at 1.7 and 2.6 times the measured."}, "notes": ["BoltzTraP2 interpolated the bands from 762 irreducible k-points. The sums over the Fermi surface are at 300 K, without spin–orbit coupling. The plasma frequency is Drude's, unscreened. All electrons are taken to have one mean free path λ, which isn't calculated. Correlations that make electrons heavier are left out."], "values": {"plasma_frequency_eV": 3.35, "rms_fermi_velocity_1e5_m_per_s": 3.3, "resistivity_times_mean_free_path_1e-16_ohm_m2": 15.2, "lowest_plasma_frequency_eV": 2.37, "highest_plasma_frequency_eV": 4.72, "resistivity_times_mean_free_path_along_best_axis_1e-16_ohm_m2": 7.64, "resistivity_times_mean_free_path_along_worst_axis_1e-16_ohm_m2": 30.1}, "structure": {"cell": {"a": 6.733, "c": 3.903}, "sites": [["Zr", "4g", 0.1712, 0.6712, 0], ["Pd", "2b", 0, 0, 0.5], ["Zn", "4h", 0.37, 0.87, 0.5]], "relaxed_in": "r²SCAN", "starting_structure": "a calculated one from the Alexandria database"}, "ground_state": {"method": "r²SCAN", "program": "dft", "energy_above_hull_meV_per_atom": 66, "magnetic_order": "none"}, "notes_on_the_results": {"notes": ["The plasma frequency is 2.37 eV in the ab plane and 4.72 along c, with a root mean square of 3.35. On their own k-mesh, these sums have 0.69 states per eV and atom at the Fermi level.", "The resistivity times λ is 30.1 × 10⁻¹⁶ Ω m² in the ab plane and 7.64 along c, with a harmonic mean of 15.2."]}, "run_times": {"this_property": ["r²SCAN single point with band energies (10 atoms, 224 k-points, bands at 54 k-points): 13 s on 4 vCPUs (AMD EPYC).", "r²SCAN single point with band energies, 6 runs (10 atoms, 224 k-points): from 5 s (bands at 125 k-points) to 15 s (bands at 320 k-points) on 16 vCPUs (AMD EPYC), summing to 66 s.", "BoltzTraP2, band interpolation and Boltzmann transport, 4 runs (10 atoms, 9 bands): from 3 s (54 irreducible k-points) to 6 s (762 irreducible k-points) on 4 vCPUs (Intel Xeon), summing to 16 s.", "Together these used 20 vCPU-minutes."]}}